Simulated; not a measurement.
{"film": "amorphous In–Ga–Zn oxide (In:Ga:Zn = 2:1:1)", "defect": "one added H", "method": "Plane-wave PAW DFT in VASP 6.6.1, with the potentials In_d, Ga_d_GW, Zn, O and H, at 450 eV, in a periodic amorphous cell of about 72 metal atoms, made self-consistent at the one k-point (¼, ¼, ¼). Each run begins with a rough one in PBEsol, which in a charged cell gives a BRMIX warning, as it starts from neutral atoms. Every run is a single point at a structure that r²SCAN relaxed in our DFT code, in a cell that a learned potential had quenched. A defect's structure is a minimum from a search about one site. It needn't be the lowest there, nor its charge the stable one. The cell has one defect for about 100 O, and a uniform background cancels any charge. Its O are matched to the perfect film's by the least movement, which also names any vacant site, and a distance from the defect is from the nearest of that site and its H. r²SCAN and LAK are meta-GGAs, and HSE06 is a screened hybrid. A quadrupole coupling, as NMR sees it, is C_Q = eQV_zz/h, where V_zz is the largest principal value in size of the electric field gradient at the nucleus, with the atoms at rest and no spin. η is that tensor's asymmetry, from 0 to 1, and near 1 the sign of C_Q means little. Q is 2.85783 for ²H, −25.58 for ¹⁷O, 772 for ¹¹⁵In, 107 for ⁷¹Ga and 122 for ⁶⁷Zn, in mb (Pyykkö, Mol. Phys. 116, 1328, 2018), the last good to 8%. The cores are frozen, so their polarisation is left out. The atoms described are any H, any hydroxyl's O, the nearest metal to any H on metal and, where electrons are trapped, the nearby metal or pair of metals whose spheres gain most s electrons in r²SCAN. Beside an H, those must also match the metals that hold the electrons in our DFT code. If that leaves no O or no metal, the most changed one is added, which is that within 4 Å whose 1s level the defect moves most, up or down. In, Ga and Zn count as bonded to O within 2.65, 2.35 and 2.5 Å, and to H within 2.45, 2.2 and 2.25, and H to O within 1.3.", "film's_making": "The film is modelled by 8 cubic, periodic and stoichiometric cells of 171 atoms, with no surface and no hydrogen of their own. A learned potential cooled each from a melt, at 10 K/ps from 1,900 to 700 K, at no pressure. r²SCAN relaxed the cells to zero pressure, though a cube keeps a shear stress of about 1 GPa, and aged them: it put a vacancy (neutral, and +2) or a proton at each O, or a hydride beside each metal atom, relaxed, undid that and relaxed again, and kept any form that was over 0.04 eV lower with no O–O or metal–metal bond. A wider search can still find lower ones. A sputtered or ALD film isn't made so, and its structure may differ.", "known_errors": "Against PySCF's r²SCAN with all electrons in 11 small molecules, the gradients at In, Ga and Zn were on average 10 to 12% too small with the usual potentials, and 2 to 4% with semicore ones, which free the next s and p shells. With either they were about 4% too small at O, and 3% too large at H. In four cells of amorphous InGaZnO₄, semicore potentials raised In's by 10%, Ga's by 9% and Zn's by 4%. No value here is corrected for that. In five defects' cells with the usual potentials, a cutoff of 600 eV or four k-points moved an element's in r²SCAN by under 1% on average. No larger cell was tried, and no second code has repeated a film.", "lab_check": "Against seven measured couplings of Zn, Ga and O in crystalline oxides and hydroxides, r²SCAN's median miss was 20%, which misses our bar of 15%, LAK's 20% and HSE06's 18%. r²SCAN's were 20 to 26% too small at three Ga, 43% at the one Zn, and up to 17% too large at three O. With semicore potentials, which we tried afterwards, its median miss was 18%. We found none at In or H, or in a film.", "series": "Quadrupole couplings: added H atoms in amorphous In–Ga–Zn oxide (In:Ga:Zn = 2:1:1)", "cell": {"name": "cell 2, site 152", "atoms_with_no_defect": "In36 Ga18 Zn18 O99", "side_Å": 13.01, "film's_density_g/cm³": 6.1}, "charge": "+1", "hydrogen_is": "a hydroxyl", "atoms_within_4_Å_of_the_defect_or_described_below,_by_their_numbers_in_this_cell,_xyz_in_Å": "H 171: 0.00 0.00 0.00; O 114: 0.44 -0.62 -0.63; O 152: -0.63 1.20 1.19; In 3: 0.71 0.74 -2.36; Ga 49: 0.11 2.58 0.14; In 25: 0.35 -2.33 1.13; Ga 43: -2.29 0.05 1.27; O 89: -2.65 -0.50 -0.45; O 131: -1.20 -1.25 2.21; In 27: -0.97 -1.98 -1.83; O 140: -0.27 2.41 -1.63; O 154: 2.05 -1.13 1.90; O 159: 1.85 2.49 0.79; O 161: -1.19 -3.14 -0.06; In 30: 2.62 0.89 1.94; O 99: -1.07 -0.35 -3.20; O 78: 2.50 1.93 -2.19; O 137: 1.98 -3.34 0.03; O 82: 3.91 0.18 0.25; Zn 69: -0.40 -0.49 3.91; In 16: -1.38 2.56 2.71; O 160: 0.72 -2.94 -2.60", "about_this_form": ["The film doesn't go back once this defect is undone, so its changes include a lasting rearrangement."], "nuclei": [{"nucleus": "²H of atom 171", "is": "a hydroxyl's H", "neighbours_(and_how_many_O_each_metal_has)": "nearest O at 0.986 and 1.80 Å; its O has In at 2.22 Å (5 O), In at 2.30 Å (6 O), In at 2.45 Å (6 O)", "C_Q_MHz": {"r²SCAN": 0.233, "LAK": 0.231, "HSE06": 0.234}, "η": {"r²SCAN": 0.1, "LAK": 0.11, "HSE06": 0.1}}, {"nucleus": "¹⁷O of atom 114", "is": "a hydroxyl's O", "neighbours_(and_how_many_O_each_metal_has)": "In at 2.22 Å (5 O), In at 2.30 Å (6 O), In at 2.45 Å (6 O); H at 0.986 Å", "from_the_defect_Å": 0.99, "in_the_perfect_film": "Ga at 1.97 Å (4 O), In at 2.19 Å (5 O), In at 2.24 Å (6 O), In at 2.34 Å (6 O)", "moved_from_there_Å": 0.36, "in_the_perfect_film_in_r²SCAN": {"C_Q_MHz": -3.71, "η": 0.51}, "C_Q_MHz": {"r²SCAN": 5.08, "LAK": -5.16, "HSE06": 5.19}, "η": {"r²SCAN": 0.92, "LAK": 0.94, "HSE06": 0.88}}, {"nucleus": "¹¹⁵In of atom 3", "is": "the most changed metal within 4 Å", "neighbours": "O at 2.05, 2.08, 2.16, 2.22 and 2.25 Å; nearest metal Zn at 3.02 Å", "from_the_defect_Å": 2.57, "in_the_perfect_film": "O at 2.06, 2.09, 2.19, 2.24 and 2.25 Å; nearest metal Ga at 3.08 Å", "moved_from_there_Å": 0.24, "in_the_perfect_film_in_r²SCAN": {"C_Q_MHz": -290, "η": 0.94}, "C_Q_MHz": {"r²SCAN": -315, "LAK": -312, "HSE06": -334}, "η": {"r²SCAN": 0.96, "LAK": 0.96, "HSE06": 0.94}}], "other_atoms_within_4_Å": {"columns": "the atom (and its neighbours), its distance from the defect in Å, C_Q in MHz in the perfect film in r²SCAN, the same here in r²SCAN, LAK and HSE06, and η here in r²SCAN", "rows": ["O 152 (InGa2) 1.80 3.87 4.42 4.10 4.60 0.49", "Ga 49 (4 O) 2.59 14.7 -14.3 -14.4 -15.1 0.60", "In 25 (6 O) 2.61 -103 -108 -107 -113 0.76", "Ga 43 (5 O, was 4 O) 2.62 -27.4 9.4 9.5 9.7 0.74", "O 89 (InGa2) 2.73 -5.42 5.22 4.85 5.44 0.59", "O 131 (In2GaZn) 2.81 -2.06 -1.73 -1.66 -1.79 0.45", "In 27 (6 O) 2.87 104 -156 -154 -163 0.79", "O 140 (InGaZn) 2.92 5.86 6.12 5.64 6.37 0.55", "O 154 (In4) 3.02 -2.46 -2.66 -2.47 -2.80 0.24", "O 159 (In2Ga) 3.20 5.12 5.39 5.06 5.63 0.72", "O 161 (In3) 3.36 5.41 5.93 5.45 6.22 0.81", "In 30 (5 O) 3.38 231 201 198 210 0.41", "O 99 (In3Ga) 3.39 1.89 2.30 2.11 2.47 0.46", "O 78 (In2Ga, was In2GaZn) 3.84 4.81 5.63 5.30 5.84 0.35", "O 137 (In3Ga) 3.89 -1.39 -1.28 1.18 -1.34 0.98", "O 82 (In3Ga) 3.92 -2.33 -2.26 -2.15 -2.33 0.42", "Zn 69 (4 O) 3.96 -26.2 28.7 29.4 29.2 0.81", "In 16 (6 O) 3.97 -225 -208 -206 -219 0.16", "O 160 (InGaZn) 3.99 -5.11 -5.17 -4.85 -5.44 1.00"]}, "run_times": ["r²SCAN ground state, with core levels and field gradients, in VASP, 2 runs (171 to 172 atoms): 487 to 524 s each on 16 vCPUs (AMD EPYC, Intel Xeon).", "LAK ground state, with core levels and field gradients, in VASP (172 atoms): 1,183 s on 16 vCPUs (AMD EPYC).", "HSE06 ground state, with core levels and field gradients, in VASP (172 atoms): 3,315 s on 16 vCPUs (AMD EPYC)."]}